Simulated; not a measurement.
{"formula": "Rb3Th2NpN6", "space_group": "C2/m", "property": "relaxed structure and formation energy", "method": {"name": "r²SCAN", "program": "dft", "known_error": "On compounds of Pa to Cm in our tests, with or without rVV10, it missed over 50 measured formation enthalpies by 0.07 to 0.08 eV per atom and 147 volumes by 2.2% on average."}, "notes": ["A learned potential took the relaxation's first steps, and DFT finished it. No distortion of lower symmetry was looked for, except any that an order of spins or orbitals brings, so the crystal may be unstable against one.", "The values with spin–orbit coupling rest on a further run, with no atom moved. All the others leave it out. With Pa to Cm we haven't tested the coupling's effect on the formation energy against measurement, and it can differ much between functionals and between programs.", "The hull is built from a list of measured and predicted phases of these elements, in the same method. Most of those were relaxed by a learned potential and then loosely by DFT, which in a few left the potential's cell as it was.", "In our tests the cohesive energies of Th to Cm missed by up to 1 eV per atom.", "A label such as Rb1 counts that element's sites, in the structure's order.", "The formation energy is relative to bcc Rb, fcc Th, α-Np and N₂ molecules.", "Our list of phases has no other structure of this formula, so none was compared.", "Thorium and neptunium have no stable isotopes, so this crystal is radioactive.", "With spin–orbit coupling a gap in r²SCAN is usually too narrow, so it needn't be nearer the real one than the gap without."], "structure": {"cell": {"a": 6.3, "b": 10.906, "c": 7.054, "beta": 107.26}, "sites": [["Rb", "2a", 0, 0, 0], ["Rb", "4g", 0, 0.3362, 0], ["Th", "4h", 0, 0.1666, 0.5], ["Np", "2d", 0, 0.5, 0.5], ["N", "4i", 0.2523, 0, 0.6569], ["N", "8j", 0.2014, 0.3508, 0.6562]], "relaxed_in": "r²SCAN", "before_relaxation": {"source": "a calculated one from the Alexandria database", "space_group": "C2/m", "cell": {"a": 6.33, "b": 10.96, "c": 7.094, "beta": 107.27}, "sites": [["Rb", "2a", 0, 0, 0], ["Rb", "4g", 0, 0.336, 0], ["Th", "4h", 0, 0.1667, 0.5], ["Np", "2d", 0, 0.5, 0.5], ["N", "4i", 0.2511, 0, 0.6556], ["N", "8j", 0.2016, 0.3501, 0.6551]]}}, "values": {"formation_energy_eV_per_atom": -1.05, "energy_above_hull_meV_per_atom": 67, "cohesive_energy_eV_per_atom": 4.99, "band_gap_eV": 0.82, "gap_is_direct": true, "least_direct_gap_eV": 0.82, "density_g_per_cm3": 7.47, "volume_Å3_per_atom": 19.29, "magnetic_order": "none", "formation_energy_with_spin_orbit_eV_per_atom": -1.079, "band_gap_with_spin_orbit_eV": 0.66, "least_direct_gap_with_spin_orbit_eV": 0.66, "dimensions_of_bonding": 3, "is_polar": false, "nearest_neighbours_Å": {"Np–N": 2.15, "Th–N": 2.45, "Rb–N": 3.04}, "neighbours": {"Rb1": "6 N (4 at 3.06 and 2 at 3.27 Å)", "Rb2": "6 N (2 at 3.04, 2 at 3.06 and 2 at 3.30 Å)", "Th": "6 N (4 at 2.45 and 2 at 2.46 Å), 3 Th (1 at 3.63 and 2 at 3.64 Å) and 3 Np at 3.64 Å", "Np": "6 N (4 at 2.15 and 2 at 2.16 Å) and 6 Th at 3.64 Å [NpN₆ octahedron, angles 82 to 98°]", "N1": "1 Np at 2.16 Å, 2 Th at 2.45 Å and 3 Rb (2 at 3.04 and 1 at 3.27 Å)", "N2": "1 Np at 2.15 Å, 2 Th at 2.45 and 2.46 Å and 3 Rb (2 at 3.06 and 1 at 3.30 Å)"}, "shortest_distances_of_other_pairs_Å": {"Rb–Rb": 3.57, "Rb–Np": 3.95, "Rb–Th": 3.97}, "lowest_mixture_of_other_formulas": [{"formula": "Th3NpN6", "space_group": "R-3", "share_of_atoms": 0.556, "formation_energy_eV_per_atom": -1.753, "structure_is_from": "Alexandria"}, {"formula": "Rb", "share_of_atoms": 0.188}, {"formula": "RbN2", "space_group": "Cmcm", "share_of_atoms": 0.185, "formation_energy_eV_per_atom": -0.19, "structure_is_from": "Alexandria"}, {"formula": "Np16N25", "space_group": "R3", "share_of_atoms": 0.071, "formation_energy_eV_per_atom": -1.52, "structure_is_by_analogy": true}], "energy_above_that_mixture_meV_per_atom": 67}, "notes_on_the_results": {"notes": ["Through its 6 N, Th shares edges with 3 Th and 3 Np. Through its 6 N, Np shares edges with 6 Th. That count leaves out Rb.", "No moments survive from a start with parallel spins.", "The band gap is direct, at the zone-boundary point k = (0, 0, 0.5). Here k is in the reciprocal axes of the conventional cell.", "Spin–orbit coupling changes the gap by at most a third, and on average narrows the direct gaps by under a third of the least one, so the bands are taken not to be inverted by it.", "At its size, the gap in r²SCAN is typically 20 to 40% too narrow, by our tests, and can be under half the real one."]}, "run_times": {"relaxation_and_ground_state": ["The learned potential PET-OMat, first guess at the structure, which DFT may not use (12 atoms): 10 s on 4 vCPUs (AMD EPYC).", "r²SCAN single point, 4 runs (12 atoms): from 18 s (60 k-points) to 53 s (192 k-points) on 4 vCPUs (Intel Xeon), summing to 2.8 min.", "r²SCAN single point (12 atoms, 45 k-points, spin-polarised): 46 s on 16 vCPUs (Intel Xeon).", "r²SCAN relaxation (12 atoms, 100 k-points, 7 steps): 58 s on 16 vCPUs (Intel Xeon).", "r²SCAN single point with band energies (12 atoms, 100 k-points, bands at 153 k-points): 16 s on 16 vCPUs (Intel Xeon).", "r²SCAN single point with band energies (12 atoms, 100 k-points, bands at 23 k-points): 32 s on 4 vCPUs (Intel Xeon).", "r²SCAN+SOC single point with band energies, 2 runs (12 atoms, 60 k-points): 2.0 min (bands at 10 k-points) and 3.1 min (with a search for the band edges over many further k-points) on 16 vCPUs (Intel Xeon).", "Together these used 2.1 vCPU-hours."]}}